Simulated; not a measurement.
{"formula": "BiPS4", "space_group": "Ibca", "property": "point defect", "of": {"defect": "As on S's site", "site": ["S", "16f", 0.0958, 0.1108, 0.4964]}, "method": {"name": "r²SCAN+rVV10 supercell at one k-point, searched from several starting structures in PBEsol, corrected for its size, and set against HSE06's band edges", "program": "VASP 6.6.1, with our DFT code for the band edges and the permittivity, and pydefect 0.10.1 for the correction", "known_error": "Twenty-four acceptors' levels were 0.26 eV from measured ones on average, and mostly too deep; formation energies were 0.5 eV off for Schottky and Frenkel pairs, nearly all in halides, and a like calculation of neutral oxygen vacancies was 0.8 eV off."}, "notes": ["Only the nearest neighbours are listed, so longer bonds may be left out.", "The remaining notes are on the crystal's structure and ground state.", "Without spin–orbit coupling, the gap in r²SCAN+rVV10 of a compound of Pb, Bi or Po can be far wider than the real one, as it is in PbTe and Bi₂Te₃.", "With spin–orbit coupling a gap in r²SCAN+rVV10 is usually too narrow, so it needn't be nearer the real one than the gap without."], "caution": "Some of these results are doubtful; see the notes after them.", "structure": {"cell": {"a": 11.058, "b": 10.6, "c": 19.535}, "sites": [["Bi", "8e", 0, 0.25, 0.1059], ["Bi", "8e", 0, 0.25, 0.3624], ["P", "8c", 0.0366, 0, 0.25], ["P", "8d", 0.25, 0.2814, 0], ["S", "16f", 0.0707, 0.0046, 0.6646], ["S", "16f", 0.0958, 0.1108, 0.4964], ["S", "16f", 0.1409, 0.1584, 0.2578], ["S", "16f", 0.2404, 0.1738, 0.0864]], "relaxed_in": "r²SCAN+rVV10", "starting_structure": "a measured one from the Crystallography Open Database"}, "values": {"stable_charges": null, "transition_levels": null, "formation_energy_with_fermi_level_at_valence_band_top_eV": null, "formation_energy_with_fermi_level_in_mid_gap_eV": null}, "ground_state": {"method": "r²SCAN+rVV10", "program": "our DFT code", "energy_above_hull_meV_per_atom": 0, "magnetic_order": "none"}, "notes_on_the_results": {"notes": ["Charges from +3 to −1 were calculated, in a supercell of 48 atoms whose images lie 10.6 Å apart. There, at one mean-value k-point, away from Γ, VASP relaxed 16 defect structures with PBEsol, and then, with r²SCAN+rVV10, the best at each charge that the defect held. A relaxation stops, often at its first step in the second functional, once it is predicted to gain under 4 meV more in the first or 8 meV in the second, and that gain is counted. One that runs out of steps may have up to 50 meV left. The size correction (after Kumagai and Oba) uses a static permittivity taken as 25 to 96 by axis. In our DFT code's perturbation theory with r²SCAN a polar vibration is too near zero in frequency to fix the permittivity, and that vibration is taken as real and very soft. Of three sites it is on the one that is lowest at a charge of −1, by 0.09 and 0.28 eV in PBEsol. Its other charges were started only there, and on another site its levels may differ. Of the four sites that S has, only three were calculated.", "The band edges are HSE06's, by our DFT code, 2.3 eV apart. Aligned by the mean electrostatic potential, HSE06's valence-band top lies 0.38 eV below r²SCAN+rVV10's, and its conduction-band bottom 0.13 eV above r²SCAN+rVV10's, whose gap is 1.78 eV with the supercell's settings. These values leave out spin–orbit coupling, which narrows the ground state's gap by 0.38 eV. Unless it is said below, a deep level stays put while those edges move, so its depth changes by that edge's shift.", "The defect's levels aren't settled, since at a charge of +3 the whole cell rearranged. Started from the same rearrangement, the perfect supercell gains nothing that matters in PBEsol, so the rearrangement is the defect's own, and reaches too far for this cell.", "The study goes on without counting those runs of the defect, so none of the numbers below is settled. That leaves no calculated state at a charge of +3, though one there may be stable. It may lie far lower, so any formation energy below may be far too high, and any charge beyond those that were calculated is a guess. As the Fermi level rises through the gap, the defect's charge goes from +2 to +1, then −1. (+2/+1) lies 0.79 eV above the valence-band top and 1.50 eV below the conduction-band bottom. (+1/−1) lies 1.23 eV above the valence-band top and 1.06 eV below the conduction-band bottom. It takes more than one electron at once (negative U), and there the charge 0 lies 0.21 eV higher. A missing state could only deepen the acceptor level.", "At a charge of −1, it has 1 P at 2.28 Å and 2 Bi at 2.80 to 2.84 Å, where S had 1 P at 2.05 Å and 1 Bi at 2.81 Å, and lies 0.3 Å off the site. At a charge of +1, it has 1 P at 2.35 Å, 1 S at 2.40 Å and 2 Bi at 2.97 to 3.07 Å, where S had 1 P at 2.05 Å and 2 Bi at 2.81 to 3.19 Å, and lies 0.7 Å off the site. At a charge of +2, with one unpaired electron and 50% of the atoms' spin on one As, it has 1 S at 2.31 Å and 1 P at 2.36 Å, where S had 1 P at 2.05 Å and 1 Bi at 2.81 Å (of which 1 Bi is now 3.51 Å away), and lies 0.6 Å off the site, and one Bi atom has moved 0.8 Å away from the defect's site.", "Formation energy, not settled: 1.07 eV with the Fermi level in mid-gap (−0.87 eV at the valence-band top and 0.09 eV at the conduction-band bottom), under the conditions of growth that favour the defect most, with chemical potentials, counted from the elements at 0 K, of 0.00 eV for As and −0.35 eV for S, in equilibrium with elemental As, solid Bi₂S₃ from the Materials Project and solid Bi₄(P₂S₆)₃ (structure by analogy). Where the energy is below zero, the defect would form until it had moved the Fermi level.", "At a charge of 0 the defect can capture an electron from the conduction-band bottom, which frees 1.27 eV. Its luminescence isn't settled, since its levels aren't, so these numbers are only for information. The atoms then move, by 7.1 amu^½ Å in mass-weighted distance, and give 0.67 eV to phonons, so the emission peaks at 0.61 eV. Of that relaxation, 0.22 eV is the correction for the cell's size, mostly for the ions' polarisation beyond it. The motion and its forces are only those within the cell. By the forces that set off that motion, the phonons' mean energy is 25 meV, and so the Huang–Rhys factor is 27. That makes the band 0.30 eV wide at half its height in the cold, and 0.45 eV at 300 K. The two states' parabolas cross 0.14 eV up, which is the classical barrier to capture without light. Any error in HSE06's gap passes into these energies. This capture is at the level (0/−1), 1.01 eV above the valence-band top and 1.27 eV below the conduction-band bottom. That isn't among the levels above, since the state at a charge of 0 misses being stable by 0.21 eV where it comes nearest. In that state, with one unpaired electron and 56% of the atoms' spin on one As, it has 1 P at 2.30 Å and 2 Bi at 2.86 to 3.08 Å, where S had 1 P at 2.05 Å and 2 Bi at 2.81 to 3.19 Å.", "At a charge of +3 at least one starting structure didn't settle, or rearranged the whole cell, and is left out.", "These further numbers aren't settled. A state at a charge of +3 isn't counted, since the whole cell rearranged. If it is counted, then by r²SCAN+rVV10's own states, at +3, +2, +1, 0 and −1, (+3/+1) lies 0.99 eV above the valence-band top.", "The remaining notes are on the crystal's structure and ground state.", "An estimate puts this formula's other structure higher. It rests on a stored DFT result in our DFT code's r²SCAN+D4, shifted by a fit to the scale of our DFT code's r²SCAN+rVV10. Only the shift depends on a structure that a learned potential relaxed.", "The ground state's band edges weren't searched for again with spin–orbit coupling, so its gap with that may be too wide."]}, "run_times": {"this_property": ["Our DFT code, r²SCAN single point (48 atoms, 12 k-points): 49 s on 4 vCPUs (AMD EPYC).", "Our DFT code, r²SCAN single point (48 atoms, 32 k-points): 18 s on 16 vCPUs (AMD EPYC).", "Our DFT code, r²SCAN single point with band energies, 4 runs (48 atoms): from 14 s (12 k-points, bands at 4 k-points) to 41 s (12 k-points, bands at 37 k-points) on 16 vCPUs (AMD EPYC), summing to 89 s.", "Our DFT code, HSE06 single point with band energies (48 atoms, 9 k-points, bands at 2 k-points): 4.8 min on 32 vCPUs (AMD EPYC).", "Our DFT code, r²SCAN DFPT Γ-point phonons, permittivity and Born charges with their ground state (48 atoms, 16 k-points, further k-points of its own for the field's response): 6.0 min on 16 vCPUs (AMD EPYC).", "Our DFT code, r²SCAN DFPT Γ-point phonons with their ground state (48 atoms, 72 k-points): 21 min on 16 vCPUs (AMD EPYC).", "pydefect, finite-size charge corrections, 19 runs: 2 to 3 s each on 4 vCPUs (AMD EPYC), summing to 39 s.", "Its runs, timed or not, include those on the perfect crystal, and any on an element, but not those behind its hull of competing phases."]}}